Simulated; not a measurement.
{"formula": "ScAlSi", "space_group": "Cmcm", "property": "orbital make-up of the electronic states", "method": {"name": "r²SCAN, with Löwdin's projections of the states", "program": "our DFT code", "known_error": "In our tests on 61 crystals, our DFT code and VASP agreed within 0.05 eV on a centre and 1 point on a share nine times in ten, but another choice of orbitals often changes a share by 10 to 60% of itself, and typically moves a centre by 0.1 eV, or by 0.3 for an early metal's d and 0.7 for a metal's p."}, "notes": ["Our DFT code projects the states on free atoms' orbitals, made orthogonal by Löwdin's method, and our own script averages over energy, so counts and shares are approximate.", "A shell's centre is the mean energy of the middle 80% of its filled states, over all its element's atoms, and its marks are the means around their 10% and 90% points. Its count includes its share of the bonds, so a formally empty shell has one too.", "Energies are from the Fermi level, and states are counted down to −17 eV. A shell may have gaps between its marks, so its centre is a mean and needn't be a level. Weight in a distant band can pull a mark far out, and the centre too.", "Densities of states are of both spins, and are converged to about 5%, except beside narrow peaks and in dips. Those at the Fermi level are averaged over about 0.1 eV, so beside a steep edge they take in its tail.", "The rest of the states lies in shells that aren't named, such as most elements' outer s, or in no orbital, as between the atoms. Most metals' empty p shells aren't projected on, so their neighbours' counts and shares take in part of that weight.", "The d shell of Sc is wide enough to take in part of the neighbours' states, so its weight in the filled states and at the Fermi level can be too high."], "values": {"filled_shells": {"Sc 3d": {"electrons_per_atom": 2.0, "centre_eV": -2.07, "lower_mark_eV": -6.0, "upper_mark_eV": -0.4}, "Al 3p": {"electrons_per_atom": 2.2, "centre_eV": -4.47, "lower_mark_eV": -9.5, "upper_mark_eV": -1.3}, "Si 3p": {"electrons_per_atom": 3.1, "centre_eV": -3.27, "lower_mark_eV": -6.6, "upper_mark_eV": -1.0}}, "states_at_the_fermi_level_per_eV_per_atom": 0.3, "mean_states_per_eV_per_atom_in_ranges_from_the_fermi_level": {"−1.5 to 0 eV": 0.43, "−0.3 to 0 eV": 0.31, "0 to 0.3 eV": 0.29, "0 to 1.5 eV": 0.48}, "shares_at_the_fermi_level_percent": {"Sc 3d": 53, "Si 3p": 22, "Al 3p": 10, "the rest": 15}, "states_at_the_fermi_level_per_eV_per_atom_of_its_element": {"Sc 3d": 0.49, "Al 3p": 0.092, "Si 3p": 0.2}}, "structure": {"cell": {"a": 3.889, "b": 9.689, "c": 5.472}, "sites": [["Sc", "4c", 0, 0.3058, 0.25], ["Al", "4a", 0, 0, 0], ["Si", "4c", 0, 0.6066, 0.25]], "relaxed_in": "r²SCAN", "starting_structure": "a calculated one, made by putting other elements into a structure from the Materials Project or the Crystallography Open Database and relaxing it with the learned potential PET-OMat"}, "ground_state": {"method": "r²SCAN", "program": "our DFT code", "energy_above_hull_meV_per_atom": 11, "magnetic_order": "none"}, "notes_on_the_results": {"notes": ["Within 1.5 eV of the Fermi level the density of states, per eV and atom and averaged over about 0.1 eV, is highest (0.72) at +0.80 eV. Within 1.5 eV of the Fermi level it is lowest (0.25) at +0.35 eV."]}, "run_times": {"this_property": ["Our DFT code, r²SCAN single point with density of states (6 atoms, 700 k-points, 3,888-point k-mesh for the density of states): 10 s on 16 vCPUs (AMD EPYC)."]}}